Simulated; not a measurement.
{"formula": "Ba2CaLaSe4", "space_group": "P2/m", "property": "electric field gradients and quadrupole couplings", "method": {"name": "r²SCAN+rVV10", "program": "dft", "known_error": "In our tests on 74 crystals, 83 quadrupole couplings of various elements lay typically 10% from the measured ones, and within 25% four times in five, though small ones can be far off."}, "notes": ["The gradients are for atoms at rest. Vzz is the tensor's principal value of largest size. A coupling is the size of eQVzz/h, for the isotope's tabulated quadrupole moment Q (Stone, IAEA, INDC(NDS)-0833, 2021). A site's number counts its element's sites in the structure's order."], "values": {"sites": {"Ba1": {"Vzz_1e21_V_per_m2": -4.29, "asymmetry": 0.11, "isotope": "137Ba", "quadrupole_coupling_size_MHz": 24.5, "highest_NQR_line_MHz": 12.3}, "Ba2": {"Vzz_1e21_V_per_m2": -4.0, "asymmetry": 0.1, "isotope": "137Ba", "quadrupole_coupling_size_MHz": 22.8, "highest_NQR_line_MHz": 11.4}, "Ca": {"Vzz_1e21_V_per_m2": 0.4, "asymmetry": 0.73, "isotope": "43Ca", "quadrupole_coupling_size_MHz": 0.398, "highest_NQR_line_MHz": 0.08}, "La": {"Vzz_1e21_V_per_m2": 2.59, "asymmetry": 0.49, "Vzz_axis": "at 57° to its shortest bond (to Se)", "isotope": "139La", "quadrupole_coupling_size_MHz": 12.9, "highest_NQR_line_MHz": 2.69}, "Se1": {"Vzz_1e21_V_per_m2": -1.5, "asymmetry": 0.36}, "Se2": {"Vzz_1e21_V_per_m2": 1.39, "asymmetry": 0.04}}}, "structure": {"cell": {"a": 7.634, "b": 4.413, "c": 7.794, "beta": 109.12}, "sites": [["Ba", "1a", 0, 0, 0], ["Ba", "1e", 0.5, 0.5, 0], ["Ca", "1f", 0, 0.5, 0.5], ["La", "1g", 0.5, 0, 0.5], ["Se", "2m", 0.2387, 0, 0.7227], ["Se", "2n", 0.255, 0.5, 0.2743]], "relaxed_in": "r²SCAN+rVV10", "starting_structure": "a calculated one from the Alexandria database"}, "ground_state": {"method": "r²SCAN+rVV10", "program": "dft", "energy_above_hull_meV_per_atom": 39, "magnetic_order": "none"}, "notes_on_the_results": {"notes": ["At Ba1, Ba2, Ca, Se1 and Se2, a coarser mesh of k-points may change the gradient by up to a quarter, or by 0.04 × 10²¹ V/m² where it is small."]}, "run_times": {"this_property": ["r²SCAN+rVV10 single point with electric field gradients, 2 runs (8 atoms): 21 s (770 k-points) and 49 s (1,620 k-points) on 16 vCPUs (Intel Xeon)."]}}